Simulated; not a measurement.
{"formula": "TiMoGe", "space_group": "Pnma", "property": "electric field gradients and quadrupole couplings", "method": {"name": "r²SCAN", "program": "dft", "known_error": "In our tests on 74 crystals, 83 quadrupole couplings of various elements lay typically 10% from the measured ones, and within 25% four times in five, though small ones can be far off."}, "notes": ["The gradients are for atoms at rest. Vzz is the tensor's principal value of largest size. A coupling is the size of eQVzz/h, for the isotope's tabulated quadrupole moment Q (Stone, IAEA, INDC(NDS)-0833, 2021)."], "caution": "Some of these results are doubtful; see the notes after them.", "values": {"sites": {"Ti": {"Vzz_1e21_V_per_m2": 2.28, "asymmetry": 0.45, "Vzz_axis": "at 56° to its shortest bond (to Ge)", "isotope": "49Ti", "quadrupole_coupling_size_MHz": 13.6, "highest_NQR_line_MHz": 2.86}, "Mo": {"Vzz_1e21_V_per_m2": -6.24, "asymmetry": 0.1, "isotope": "95Mo", "quadrupole_coupling_size_MHz": 3.32, "highest_NQR_line_MHz": 0.994}, "Ge": {"Vzz_1e21_V_per_m2": -5.96, "asymmetry": 0.08, "isotope": "73Ge", "quadrupole_coupling_size_MHz": 28.2, "highest_NQR_line_MHz": 4.71}}}, "structure": {"cell": {"a": 6.779, "b": 3.399, "c": 8.214}, "sites": [["Ti", "4c", 0.0545, 0.25, 0.1684], ["Mo", "4c", 0.1323, 0.25, 0.5643], ["Ge", "4c", 0.2419, 0.25, 0.8617]], "relaxed_in": "r²SCAN", "starting_structure": "a calculated one from the Open Quantum Materials Database"}, "ground_state": {"method": "r²SCAN", "program": "dft", "energy_above_hull_meV_per_atom": 0, "magnetic_order": "none"}, "notes_on_the_results": {"notes": ["At Mo and Ge, a coarser mesh of k-points may change the gradient by up to a quarter, or by 0.04 × 10²¹ V/m² where it is small."]}, "run_times": {"this_property": ["r²SCAN single point with electric field gradients, 2 runs (12 atoms): 10 s (480 k-points) and 15 s (980 k-points) on 16 vCPUs (AMD EPYC)."]}}